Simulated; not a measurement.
{"formula": "La4AgGa2", "space_group": "R-3m", "property": "optical response and colour of a metal", "method": {"name": "r²SCAN", "program": "dft", "known_error": "In our tests on 21 metals, its reflectance near 633 nm missed the measured one by 4 percentage points in the median, but by 19 to 28 in copper, TiN and AuAl₂, and in an earlier test by 38 in VN."}, "notes": ["The spectrum is that of independent particles, without local fields or spin–orbit coupling. The free electrons' damping isn't calculated, but taken as 0.1 eV. The transitions between bands are smeared by 0.1 eV, and their lifetimes, which would smooth peaks and dips, are left out.", "A reflectance is a flat surface's at normal incidence, and the colour is that of its mirror reflection in daylight. They and ε are means over polarisations. The film is free-standing and has that mean ε, and the sunlight is AM1.5G. The sphere is far smaller than the wavelength, and a value for a range is a mean over photon energy. The dip is the lowest clear local minimum from 390 to 750 nm, and its place is only rough.", "These are the figures of the magnetic order that is given, and can change much with that order. The plasma energy and colour can be far off if the moments are false. r²SCAN misplaces the f levels of La, so the transitions from or to them are unreliable.", "The lowest plasmon is taken as the first energy at which ε₁ rises through zero with an ε₂ under 2, or under 5 if that zero is sharp. The strongest peak of energy loss can lie far higher. Over 8 eV ε₁ often grazes zero, so the plasmon can be many eV wide, and another zero could have counted. Its energy hasn't been tested against measurement."], "caution": "The crystal's structure or ground state is in some doubt; see the notes after the results.", "values": {"unscreened_plasma_energy_of_free_electrons_eV": 2.35, "least_unscreened_plasma_energy_over_polarisations_eV": 2.22, "polarisation_of_plasmon_and_onset": "none, as they are those of the mean ε", "lowest_plasmon_eV": 11.22, "interband_onset_eV": null, "reflectance_percent": {"450 nm": 58, "550 nm": 52, "633 nm": 52, "650 nm": 53}, "permittivity_at_633_nm": {"ε1": -0.21, "ε2": 18}, "dip_in_reflectance": {"wavelength_nm": 520, "reflectance_percent": 52}, "interband_ε2": {"0.5 eV": 54, "0.75 eV": 36, "1 eV": 36, "1.25 eV": 34, "1.5 eV": 24, "2 eV": 18, "3 eV": 11, "5 eV": 6.4}, "plasmonic_quality_−ε1/ε2_at_633_nm": 0.01, "colour_CIELAB": {"L*": 78, "a*": 2, "b*": -5, "C*": 5}, "sunlight_absorbed_by_an_opaque_piece_percent": 43, "daylight_through_a_10_nm_film_percent": 25, "width_of_hyperbolic_range_eV": 0.0, "absorption_of_a_small_sphere_in_water_um2_per_um3": {"400 to 700 nm": 17, "700 to 1350 nm": 5.4}, "mean_interband_ε2_from_800_to_2500_nm": 35}, "structure": {"cell": {"a": 5.324, "c": 25.589}, "sites": [["La", "6c", 0, 0, 0.1279], ["La", "6c", 0, 0, 0.3798], ["Ag", "3a", 0, 0, 0], ["Ga", "6c", 0, 0, 0.2505]], "relaxed_in": "r²SCAN", "starting_structure": "a calculated one from the Alexandria database"}, "ground_state": {"method": "r²SCAN", "program": "dft", "energy_above_hull_meV_per_atom": 73, "magnetic_order": "ferromagnetic", "kind_of_order_is_decided_in_this_method": false}, "notes_on_the_results": {"notes": ["The free electrons' plasma energy is 2.35 eV (2.4 across c and 2.2 along c). The mean ε₁ first rises through zero at 0.62 eV, but with an ε₂ of 43 that is too damped to count as a plasmon. The lowest zero that is sharp, or has little loss, is the plasmon at 11.22 eV.", "The mean ε₂ of the transitions between bands is already over 1 at 0.3 eV, the lowest energy that is looked at, so no onset is given. A clear window, in which it stays under 1 just above the plasmon, is looked for only where the plasmon lies under 5 eV.", "Between 0.5 and 5 eV, a small sphere of it in water absorbs with its most prominent peak at 4.80 eV, where its cross-section for each volume is 84 μm² per μm³ and ε is −1.9 + 5.2i for the polarisation that absorbs most. The sphere's plasmon needs ε₁ near −3.5 and a small ε₂.", "From 0.61 eV to 1.02 eV, ε₁ is negative for one polarisation and positive for another, and that is the widest of several such stretches. But to count as hyperbolic it has to be larger in size than ε₂ in both, and no such range is 0.05 eV wide. Within that stretch it comes nearest at 0.92 eV, where ε is 16 + 35i across c and −4.7 + 35i along c.", "The remaining notes are on the crystal's structure and ground state.", "The magnetic order is undecided, since the lowest states are too close to rank with confidence. DFT often gives a metal weak moments that the real one lacks, so this one's may not be real."]}, "run_times": {"this_property": ["r²SCAN single point with independent-particle optics (7 atoms, 500 k-points, 151 bands, k·p interpolation between the k-points, spin-polarised): 66 s on 16 vCPUs (AMD EPYC)."]}}